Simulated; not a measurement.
{"material": "amorphous SiO₂/largely crystalline HfO₂ with an oxide layer of 50% Ca and 50% Nb, at 3.6×10¹⁴ cations/cm²", "family": "thinner and thicker dipole layers between amorphous silica and largely crystalline hafnia", "design": {"dopant": "Ca", "codopant": "Nb", "share": 50, "cations": 4}, "added_cations_1e14_per_cm2": {"Ca": 1.81, "Nb": 1.81}, "method": "Learned potentials made this structure. NEP89 quenched the two films, and PET-MAD relaxed them, and then, with every mass set to 25 u, melted the middle of the stack at 5000 K, held it at 3200 K for 4.5 ps, cooled it to 1400 K in 9 ps and then to 100 K, and relaxed it. r²SCAN at 500 eV (PAW, Γ point, dipole correction) then relaxed it for up to 12 steps, towards 0.12 eV/Å. Atoms tagged 0 stayed where the potentials put them, and those tagged 2 moved as one body. The undoped stacks' and crystalline oxides' values were calculated beforehand in the DFT code, with the same PAW files. A threshold shift is the vacuum step of a blank, which is the same stack with a layer of HfO₂, less this stack's. The blank's layer has as many cations as this one. What HSE06 adds to the blank is taken from a blank with eight. No cell was tested for whether bonds still join the silica to the hafnia.", "check_against_measurements": "At this dose the method failed its check. With La, Al and Y, mean shifts from the blank were 0.165 V off, where predicting no shift gives 0.166, though the three came out in the measured order. From the stack with no layer, which wasn't the check's zero, they were 0.05 V off. The measured values were interpolated or scaled from other doses, and the other elements and quantities are unchecked at this one. No measured shift was compared for Ca. No measured shift was compared for Nb.", "limits": "There is no silicon channel, gate metal or fixed charge, and the layer was put at the interface by hand. The potentials have no explicit long-range electrostatics. PET-MAD's energies favour large dipoles more than r²SCAN's do, so it probably exaggerates differences between layers. The slab's free faces can set its gap. The melt's height is fixed by an assumed volume for each oxide, which the added thickness mostly repeats.", "note": "This is one small glass. Its step scatters from glass to glass by 0.6 to 1.2 V, depending on the layer, so only the mean of many is a prediction. A state's shares are as the DFT code divides it among the atoms, and another division would give other shares.", "zero_of_the_shifts": "The blank only adds HfO₂ to HfO₂, which should shift nothing, yet its vacuum step lies 0.21 ± 0.05 V from that of the stack with no layer, for an unknown cause. So the zero of these shifts is unsure by about that much, and those from the blank were mostly more negative than the measured ones.", "threshold_shift_of_all_cells_V": {"mean": -0.224, "standard_error": 0.067, "cells": 128, "mean_from_the_stack_with_no_layer": -0.011}, "r2SCAN": {"vacuum_step_hafnia_less_silica_eV": -1.179, "slab_gap_eV": 4.16, "highest_filled_state_shares": {"Si": 0.0, "O": 0.95, "Hf": 0.04, "Nb": 0.0, "Ca": 0.01}, "lowest_empty_state_shares": {"Si": 0.0, "O": 0.32, "Hf": 0.18, "Nb": 0.49, "Ca": 0.01}, "threshold_shift_V": -0.986, "largest_force_left_eV_per_angstrom": 0.119, "dopants": {"Ca": {"effective_coordination_number": 5.41, "oxygen_bond_angstrom": 2.427, "share_of_its_oxygens_on_Si": 0.25, "share_of_its_oxygens_on_Hf": 0.92}, "Nb": {"effective_coordination_number": 3.7, "oxygen_bond_angstrom": 1.862, "share_of_its_oxygens_on_Si": 0.12, "share_of_its_oxygens_on_Hf": 0.88}}, "Si_O_Si_bridges": 39, "oxygens_on_one_Si": 18, "O_O_bonds": 0}, "structure_from_the_learned_potentials": {"cell_angstrom": [10.5, 10.5, 28.0], "elements": "Si Si O O Si O Si O O O O O Si O O O Si O O O O Si O O Si O O O O O Si O O O O O O Si O O Si O O O Si O O O O O O Si O Si O O O Si O Si Si O Si Si Si Si Si O Si O Si O O O O Hf O Hf O O Hf O O Hf Hf Hf O Hf Hf O Hf O O O O O O O O Hf Hf O O O Hf Hf O Hf O O O O O Hf O O Hf Hf O O O Hf O O O O O Hf O O O Hf Hf O O O O Hf Hf Hf O O O O O O Nb Ca O O Nb O O Ca O", "tags": "11101100101010010100111100111001100011101110011100100000011110100000011022212222111112112111122221212221221222112112221111211121112221221121212111111111111", "positions_angstrom": [[1.482, 9.918, 15.359], [0.053, 5.658, 15.646], [9.242, 7.807, 10.154], [8.092, 8.083, 7.914], [0.316, 3.106, 9.199], [9.644, 8.568, 12.513], [3.524, 4.917, 7.94], [3.116, 3.634, 6.995], [9.584, 4.405, 13.281], [4.098, 6.416, 5.448], [1.002, 4.485, 14.881], [0.769, 2.7, 6.019], [0.497, 3.698, 13.516], [2.774, 8.664, 6.418], [2.64, 6.227, 7.581], [7.672, 1.804, 9.887], [5.498, 5.743, 6.08], [3.208, 5.587, 11.229], [1.29, 6.825, 5.492], [4.812, 10.078, 6.012], [4.964, 9.614, 10.554], [4.357, 4.499, 10.755], [7.94, 10.29, 14.433], [3.102, 0.933, 10.886], [6.309, 0.128, 6.206], [5.06, 5.32, 7.587], [5.176, 8.303, 12.851], [4.373, 3.314, 11.864], [3.657, 4.166, 9.348], [6.863, 2.955, 7.649], [2.055, 2.389, 6.975], [5.131, 1.614, 9.429], [7.335, 9.258, 11.507], [10.346, 6.828, 7.833], [1.585, 2.335, 8.533], [8.13, 5.674, 8.927], [1.62, 3.853, 12.276], [8.902, 1.467, 10.91], [3.969, 1.006, 13.808], [6.619, 6.899, 6.024], [1.619, 5.146, 11.168], [10.168, 2.412, 10.493], [6.202, 7.252, 10.441], [3.594, 10.123, 8.447], [2.75, 7.057, 6.187], [10.402, 6.863, 14.63], [5.948, 4.74, 10.51], [9.432, 10.462, 10.62], [6.418, 1.572, 5.447], [9.166, 7.465, 5.592], [8.516, 1.784, 12.452], [3.431, 10.082, 6.841], [10.021, 4.987, 6.082], [7.791, 7.989, 6.307], [2.642, 0.963, 6.477], [6.151, 4.342, 5.473], [6.517, 0.387, 7.791], [5.865, 8.57, 11.409], [8.787, 8.66, 16.877], [4.189, 0.316, 9.811], [3.493, 1.684, 15.211], [9.66, 3.036, 8.002], [7.106, 5.893, 10.322], [9.029, 7.041, 8.753], [10.364, 6.546, 6.222], [6.956, 3.012, 6.016], [6.589, 1.735, 8.676], [8.534, 3.008, 5.62], [9.867, 3.431, 6.427], [0.954, 4.519, 9.788], [8.907, 9.053, 11.19], [7.341, 9.453, 5.754], [6.033, 7.266, 22.547], [8.425, 9.015, 20.54], [3.225, 0.266, 22.495], [3.521, 1.949, 18.427], [5.704, 2.016, 20.736], [9.842, 0.262, 21.025], [6.032, 0.267, 22.547], [3.176, 9.017, 20.538], [9.518, 6.611, 12.821], [6.898, 1.183, 17.362], [9.205, 5.245, 16.394], [3.072, 4.892, 15.878], [1.573, 5.8, 18.75], [7.177, 9.015, 22.125], [2.482, 9.102, 14.409], [0.304, 2.01, 18.09], [4.591, 7.266, 21.02], [4.608, 3.633, 18.963], [2.986, 2.083, 12.454], [8.036, 5.676, 11.624], [3.295, 5.587, 17.794], [5.704, 5.515, 20.735], [3.175, 2.017, 20.538], [0.783, 0.263, 22.551], [3.175, 5.519, 20.538], [4.498, 0.136, 18.889], [8.473, 3.767, 22.499], [8.542, 5.376, 18.265], [1.929, 5.513, 22.125], [6.032, 3.767, 22.549], [0.454, 9.015, 20.737], [1.249, 9.196, 16.834], [7.178, 5.515, 22.126], [1.928, 2.014, 22.125], [3.99, 8.926, 16.676], [7.178, 2.015, 22.126], [0.783, 3.764, 22.553], [3.224, 3.766, 22.493], [7.104, 3.969, 17.952], [4.634, 7.405, 18.938], [8.425, 2.017, 20.541], [5.297, 5.458, 18.211], [3.154, 3.174, 14.651], [3.225, 7.266, 22.496], [9.841, 7.264, 21.026], [4.592, 3.767, 21.021], [1.981, 0.603, 18.476], [10.09, 3.889, 18.865], [2.008, 3.129, 17.74], [3.03, 9.211, 18.326], [0.453, 5.514, 20.739], [7.875, 7.131, 14.015], [7.473, 2.677, 15.019], [9.845, 6.946, 18.869], [0.452, 2.014, 20.74], [4.254, 8.264, 14.711], [1.675, 7.728, 18.833], [0.551, 2.102, 13.637], [0.785, 7.264, 22.55], [1.93, 9.013, 22.124], [9.841, 3.764, 21.026], [6.99, 6.594, 18.063], [8.474, 7.266, 22.5], [8.474, 0.264, 22.498], [9.891, 1.9, 16.39], [10.282, 8.867, 18.162], [4.592, 0.267, 21.022], [9.313, 1.264, 14.552], [5.703, 9.017, 20.735], [9.927, 0.208, 18.85], [8.425, 5.518, 20.54], [6.196, 8.499, 15.676], [1.19, 5.896, 16.774], [4.502, 1.856, 16.489], [7.937, 8.586, 15.129], [6.237, 8.896, 18.067], [5.07, 4.505, 16.381], [3.624, 6.42, 14.86], [6.488, 2.703, 16.619], [2.215, 0.855, 15.745], [0.021, 10.192, 14.767], [7.446, 3.742, 12.873], [0.698, 6.258, 11.773]]}, "structure_after_r2SCAN": {"cell_angstrom": [10.5, 10.5, 28.0], "elements": "Si Si O O Si O Si O O O O O Si O O O Si O O O O Si O O Si O O O O O Si O O O O O O Si O O Si O O O Si O O O O O O Si O Si O O O Si O Si Si O Si Si Si Si Si O Si O Si O O O O Hf O Hf O O Hf O O Hf Hf Hf O Hf Hf O Hf O O O O O O O O Hf Hf O O O Hf Hf O Hf O O O O O Hf O O Hf Hf O O O Hf O O O O O Hf O O O Hf Hf O O O O Hf Hf Hf O O O O O O Nb Ca O O Nb O O Ca O", "tags": "11101100101010010100111100111001100011101110011100100000011110100000011022212222111112112111122221212221221222112112221111211121112221221121212111111111111", "positions_angstrom": [[1.642, 9.563, 15.119], [0.234, 5.38, 15.437], [9.298, 7.761, 10.168], [8.092, 8.083, 7.914], [0.321, 3.11, 9.175], [9.462, 8.426, 12.585], [3.524, 4.917, 7.94], [3.116, 3.634, 6.995], [9.682, 4.224, 13.108], [4.098, 6.416, 5.448], [1.166, 4.235, 14.634], [0.769, 2.7, 6.019], [0.593, 3.509, 13.275], [2.774, 8.664, 6.418], [2.64, 6.227, 7.581], [7.727, 1.71, 9.844], [5.498, 5.743, 6.08], [3.264, 5.589, 11.151], [1.29, 6.825, 5.492], [4.812, 10.078, 6.012], [4.964, 9.554, 10.5], [4.362, 4.424, 10.726], [8.077, 10.082, 14.34], [3.063, 0.855, 10.799], [6.309, 0.128, 6.206], [5.06, 5.32, 7.587], [5.321, 8.125, 12.716], [4.342, 3.238, 11.817], [3.646, 4.111, 9.32], [6.863, 2.955, 7.649], [2.055, 2.389, 6.975], [5.155, 1.597, 9.456], [7.346, 9.286, 11.348], [10.346, 6.828, 7.833], [1.585, 2.335, 8.533], [8.13, 5.674, 8.927], [1.692, 3.796, 12.07], [8.967, 1.392, 10.857], [4.089, 0.732, 13.543], [6.619, 6.899, 6.024], [1.682, 5.142, 11.05], [10.193, 2.391, 10.463], [6.271, 7.199, 10.342], [3.594, 10.123, 8.447], [2.75, 7.057, 6.187], [10.526, 6.626, 14.478], [5.94, 4.674, 10.453], [9.56, 10.388, 10.663], [6.418, 1.572, 5.447], [9.166, 7.465, 5.592], [8.596, 1.675, 12.405], [3.431, 10.082, 6.841], [10.021, 4.987, 6.082], [7.791, 7.989, 6.307], [2.642, 0.963, 6.477], [6.151, 4.342, 5.473], [6.517, 0.387, 7.791], [5.918, 8.515, 11.278], [8.926, 8.315, 16.661], [4.206, 0.285, 9.792], [3.68, 1.308, 14.998], [9.66, 3.036, 8.002], [7.107, 5.805, 10.276], [9.029, 7.041, 8.753], [10.364, 6.546, 6.222], [6.956, 3.012, 6.016], [6.589, 1.735, 8.676], [8.534, 3.008, 5.62], [9.867, 3.431, 6.427], [0.944, 4.548, 9.691], [8.92, 9.0, 11.188], [7.341, 9.453, 5.754], [6.248, 6.821, 22.291], [8.64, 8.57, 20.284], [3.44, -0.18, 22.239], [3.706, 1.516, 18.184], [5.919, 1.571, 20.48], [10.057, -0.183, 20.769], [6.247, -0.179, 22.292], [3.391, 8.571, 20.282], [9.558, 6.423, 12.693], [7.108, 0.785, 17.181], [9.412, 4.869, 16.17], [3.26, 4.556, 15.652], [1.768, 5.36, 18.511], [7.392, 8.57, 21.869], [2.623, 8.72, 14.174], [0.488, 1.604, 17.882], [4.806, 6.82, 20.765], [4.826, 3.174, 18.698], [2.962, 1.943, 12.39], [8.051, 5.524, 11.551], [3.493, 5.156, 17.574], [5.919, 5.07, 20.479], [3.39, 1.572, 20.282], [0.998, -0.183, 22.295], [3.39, 5.074, 20.282], [4.702, -0.3, 18.642], [8.688, 3.321, 22.243], [8.731, 4.977, 18.029], [2.144, 5.068, 21.87], [6.248, 3.322, 22.293], [0.668, 8.569, 20.482], [1.368, 8.811, 16.572], [7.393, 5.07, 21.87], [2.143, 1.568, 21.869], [4.13, 8.513, 16.454], [7.392, 1.569, 21.87], [0.998, 3.318, 22.297], [3.439, 3.32, 22.238], [7.283, 3.578, 17.798], [4.843, 6.974, 18.69], [8.64, 1.571, 20.285], [5.5, 5.043, 17.972], [3.277, 2.817, 14.522], [3.44, 6.821, 22.241], [10.056, 6.818, 20.77], [4.807, 3.321, 20.765], [2.177, 0.162, 18.253], [10.287, 3.474, 18.625], [2.192, 2.721, 17.565], [3.197, 8.791, 18.106], [0.668, 5.068, 20.483], [7.939, 6.71, 13.972], [7.671, 2.392, 14.906], [10.044, 6.525, 18.619], [0.667, 1.569, 20.484], [4.399, 7.924, 14.52], [1.88, 7.288, 18.595], [0.771, 1.909, 13.337], [1.0, 6.818, 22.294], [2.145, 8.567, 21.868], [10.056, 3.318, 20.77], [7.191, 6.193, 17.815], [8.689, 6.821, 22.244], [8.689, -0.181, 22.242], [10.103, 1.582, 16.176], [10.45, 8.452, 17.916], [4.807, -0.178, 20.766], [9.465, 0.992, 14.354], [5.918, 8.571, 20.479], [10.116, -0.211, 18.603], [8.64, 5.072, 20.284], [6.366, 8.248, 15.463], [1.397, 5.572, 16.546], [4.714, 1.451, 16.252], [8.093, 8.302, 14.916], [6.455, 8.512, 17.885], [5.273, 4.128, 16.138], [3.857, 6.049, 14.61], [6.662, 2.31, 16.471], [2.427, 0.46, 15.554], [0.229, 9.956, 14.488], [7.5, 3.629, 12.919], [0.76, 6.253, 11.658]]}, "run_times": ["melt and quench of 2 cells with the learned potential PET-MAD, 64 runs (155 atoms): 2,238 to 5,243 s each on 4 vCPUs (AMD EPYC, Intel Xeon).", "r²SCAN relaxation, 128 runs (155 atoms): 98 to 640 s each on 16 vCPUs (AMD EPYC, Intel Xeon).", "HSE06 single point, 4 runs (155 atoms): 400 to 647 s each on 16 vCPUs (AMD EPYC)."]}